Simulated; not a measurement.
{"formula": "Ba3Sb2O", "space_group": "Pbam", "property": "surface energy and band edges", "of": {"face": "(1 1 0)", "termination": "Ba, with O at 0.63 Å beneath it as cut"}, "method": {"name": "r²SCAN+rVV10 on a slab, with HSE06 for the band edges that are marked so", "program": "dft", "known_error": "In our tests on ten faces, ionisation energies were on average 0.4 eV off in HSE06 and 0.8 in r²SCAN, and up to 1.1 and 1.7 too low (MgO), and seven faces' affinities 0.3 and 0.4 eV off on average, and up to 0.9 and 1.2; the surface energy is untested."}, "notes": ["The band edges given are the crystal's own.", "The surface stress is rough: in our test on one face of a metal, it went from 0.8 to 1.9 N/m with the mesh and the thickness.", "The cut parts a slightly buckled plane of atoms, and a face that ends in the whole plane can have very different values.", "The cut breaks 13.3 Ba–Sb (3.46 to 3.71 Å) and 2.2 Sb–Sb (2.86 Å) bonds per nm², for the two new faces together.", "The slab is bare and stoichiometric. A learned potential (PET-OMat) chose its cut and starting positions, from which r²SCAN+rVV10 relaxed it, with its middle held. A reconstruction may have been missed.", "The values leave out spin–orbit coupling.", "The remaining notes are on the crystal's structure and ground state.", "Without spin–orbit coupling, a narrow gap in r²SCAN+rVV10 of a compound of Sb, Te, Hg or Tl can be too wide as well as too narrow."], "caution": "Some of these results are doubtful; see the notes after them.", "values": {"surface_energy_J_per_m2": 0.74, "ionisation_energy_eV": 3.52, "electron_affinity_eV": 2.85, "ionisation_energy_hse06_eV": 3.64, "electron_affinity_hse06_eV": 2.69, "work_function_eV": 3.52, "gap_at_face_eV": 0.0, "tensile_surface_stress_averaged_over_directions_N_per_m": 0.6, "outer_atoms_move_out_from_slab_middle_A": {"Ba": 0.11}}, "structure": {"cell": {"a": 12.45, "b": 12.689, "c": 5.087}, "sites": [["Ba", "4g", 0.0289, 0.1734, 0], ["Ba", "4g", 0.1812, 0.5157, 0], ["Ba", "4h", 0.2445, 0.7391, 0.5], ["Sb", "4h", 0.0121, 0.3879, 0.5], ["Sb", "4h", 0.1121, 0.9785, 0.5], ["O", "4g", 0.2299, 0.1942, 0]], "relaxed_in": "r²SCAN+rVV10", "starting_structure": "a measured one from the Crystallography Open Database", "slab": {"atoms": 72, "thickness_A": 26.7, "surface_cell": {"a": 5.09, "b": 17.78, "gamma": 90.0}}}, "ground_state": {"method": "r²SCAN+rVV10", "program": "dft", "energy_above_hull_meV_per_atom": 0, "magnetic_order": "none"}, "notes_on_the_results": {"notes": ["The face has states of its own at the Fermi level. Moments or a larger reconstruction could open a gap and lower the energy.", "HSE06 was run on a mesh that is coarse for a slab with no gap, so its band edges are less sure.", "Another cut of this face gives 0.67 J/m², as the mean of its two sides."]}, "run_times": {"this_property": ["The learned potential PET-OMat, first guess at the structure, which DFT may not use (24 atoms): 14 s on 4 vCPUs (AMD EPYC).", "The learned potential PET-OMat, screening and relaxations of candidate slabs, 3 runs (at most 128 atoms): from 79 s (1 face) to 6.7 min (14 faces) on 16 vCPUs (AMD EPYC), summing to 10 min.", "r²SCAN+rVV10 relaxation in a fixed cell, 9 runs (cell with vacuum): from 29 s (24 atoms, 10 k-points, 5 steps) to 5.4 min (72 atoms, 10 k-points, 10 steps) on 16 vCPUs (AMD EPYC), summing to 19 min.", "r²SCAN+rVV10 single point, 24 runs: from 13 s (24 atoms, 54 k-points) to 9.1 min (96 atoms, 30 k-points, cell with vacuum) on 16 vCPUs (AMD EPYC), summing to 43 min.", "r²SCAN+rVV10 single point (24 atoms, 8 k-points, cell with vacuum): 40 s on 4 vCPUs (AMD EPYC).", "r²SCAN+rVV10 single point with band energies, 4 runs: from 12 s (24 atoms, 32 k-points, bands at 1 k-point) to 4.7 min (72 atoms, 12 k-points, bands at 18 k-points, cell with vacuum) on 16 vCPUs (AMD EPYC), summing to 9.1 min.", "HSE06 single point with band energies (24 atoms, 8 k-points, bands at 4 k-points): 33 s on 32 vCPUs (AMD EPYC).", "HSE06 single point, 4 runs (cell with vacuum): from 92 s (24 atoms, 8 k-points) to 9.3 min (48 atoms, 8 k-points) on 16 vCPUs (AMD EPYC), summing to 16 min.", "Together these used 26 vCPU-hours.", "These runs were for 5 cuts of its faces together."]}}